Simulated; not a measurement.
{"formula": "ScMg3Pt3", "space_group": "Cmmm", "property": "orbital make-up of the electronic states", "method": {"name": "r²SCAN, with Löwdin's projections of the states", "program": "our DFT code", "known_error": "In our tests on 61 crystals, our DFT code and VASP agreed within 0.05 eV on a centre and 1 point on a share nine times in ten, but another choice of orbitals often changes a share by 10 to 60% of itself, and typically moves a centre by 0.1 eV, or by 0.3 for an early metal's d and 0.7 for a metal's p."}, "notes": ["Our DFT code projects the states on free atoms' orbitals, made orthogonal by Löwdin's method, and our own script averages over energy, so counts and shares are approximate.", "A shell's centre is the mean energy of the middle 80% of its filled states, over all its element's atoms, and its marks are the means around their 10% and 90% points. Its count includes its share of the bonds, so a formally empty shell has one too.", "Energies are from the Fermi level, and states are counted down to −12 eV, or −17 for Sc 3d. A shell may have gaps between its marks, so its centre is a mean and needn't be a level. Weight in a distant band can pull a mark far out, and the centre too.", "Densities of states are of both spins, and are converged to about 5%, except beside narrow peaks and in dips. Those at the Fermi level are averaged over about 0.1 eV, so beside a steep edge they take in its tail.", "The d shell of Sc is wide enough to take in part of the neighbours' states, so its weight in the filled states and at the Fermi level can be too high.", "These states are calculated without spin–orbit coupling, which would split Pt 5d."], "caution": "Some of these results are doubtful; see the notes after them.", "structure": {"cell": {"a": 9.239, "b": 9.284, "c": 5.936}, "sites": [["Sc", "4g", 0.2419, 0, 0], ["Mg", "4h", 0.2572, 0, 0.5], ["Mg", "4i", 0, 0.2472, 0], ["Mg", "4j", 0, 0.2527, 0.5], ["Pt", "4k", 0, 0, 0.2571], ["Pt", "8m", 0.25, 0.25, 0.254]], "relaxed_in": "r²SCAN", "starting_structure": "a calculated one from the Alexandria database"}, "values": {"filled_shells": {"Sc 3d": {"electrons_per_atom": 1.9, "centre_eV": -2.78, "lower_mark_eV": -5.1, "upper_mark_eV": -0.3}, "Pt 5d": {"electrons_per_atom": 9.3, "centre_eV": -3.63, "lower_mark_eV": -5.0, "upper_mark_eV": -2.2}}, "states_at_the_fermi_level_per_eV_per_atom": 0.35, "mean_states_per_eV_per_atom_in_ranges_from_the_fermi_level": {"−1.5 to 0 eV": 0.35, "−0.3 to 0 eV": 0.37, "0 to 0.3 eV": 0.36, "0 to 1.5 eV": 0.46}, "shares_at_the_fermi_level_percent": {"Sc 3d": 27, "Pt 5d": 16, "the rest": 57}, "states_at_the_fermi_level_per_eV_per_atom_of_its_element": {"Sc 3d": 0.66, "Pt 5d": 0.13}}, "ground_state": {"method": "r²SCAN", "program": "our DFT code", "energy_above_hull_meV_per_atom": 93, "magnetic_order": "none"}, "notes_on_the_results": {"notes": ["Within 1.5 eV of the Fermi level the density of states, per eV and atom and averaged over about 0.1 eV, is highest (0.61) at +1.35 eV. Within 1.5 eV of the Fermi level it is lowest (0.32) at −1.10 eV.", "The rest of the states lies in shells that aren't named, such as most elements' outer s, or in no orbital, as between the atoms. At the Fermi level it is so large that the named shells are a poor description. Most metals' empty p shells aren't projected on, so their neighbours' counts and shares take in part of that weight."]}, "run_times": {"this_property": ["Our DFT code, r²SCAN single point with density of states (14 atoms, 6×6×6 k-mesh, 1,100-point k-mesh for the density of states): 47 s on 16 vCPUs (Intel Xeon)."]}}